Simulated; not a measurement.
{"step": "Rh(acac)(cod)* → Rh(cyclo[CH2CH2CHCHCH2CHCHCH])(acac)* + H*", "covered_by": "NH*, 9 in the cell, or 5.7 a nm²", "abbreviations": {"acac": "acetylacetonate, C5H7O2", "cod": "1,5-cyclooctadiene, C8H12"}, "face": "Rh(111)", "about": "Part of a network of reactions for the thermal atomic layer deposition of Rh on itself. The slab was cut from the crystal at rev-vdW-DF2's lattice (a = 3.811 Å), and is 6.6 Å thick, with its lowest 50% of atoms held. In rev-vdW-DF2's tests of this slab with Cl, CO and an adatom, a finer k-mesh than the energies' moved an energy of adsorption by up to 0.01 eV (0.6%), a wider cell (where the site was the same) by 0.04 eV (2.1%), and more held layers by 0.06 eV (3.0%), where the percentages are of those energies' mean size. The clean slab has no moment in rev-vdW-DF2, but r²SCAN+rVV10 has a magnetic state that is 3 meV an atom lower, which isn't used.", "method": "Plane-wave PAW DFT in our DFT code. rev-vdW-DF2 made the structures and vibrations, from starts that learned potentials proposed, and r²SCAN+rVV10, optB88-vdW and RPBE are single points on those structures. optB88-vdW is close kin to rev-vdW-DF2, so their agreement shows little. RPBE has no dispersion, so it binds large fragments too weakly, to the slab and to each other. A star marks what is adsorbed. Energies are electronic, with no zero-point energy unless they say so. PET-MAD ran with D3 dispersion. The slab is Rh100, with its lowest 50 atoms held, in a cell of 1.57 nm² by 25 Å, with a dipole correction. Its k-mesh is 2×2 shifted for structures and 3×3 for energies, which are extrapolated from a Gaussian smearing of 0.2 eV. Each energy had a search for lower electronic states. rev-vdW-DF2's also tested for a magnet, and the other methods have spin only where it found one. In a bond or a structure the slab's atoms are marked (s) and the layer's (l), and z is from the slab's highest atom under the layer alone. Atoms count as bonded within 1.22 times the sum of their covalent radii plus 0.1 Å, and hollows of different stacking aren't told apart. Wavenumbers are with the slab held still, so by the reduced mass the stretch of a bond to one of its atoms is too low, by up to about half where that atom is much the lighter. The layer is held still too, so the stretch of a heavy atom's bond to one of its light atoms can be several times too low. The layer's copies are spectators, and whatever the equation names is added to them. Every structure has that same count, which stay whole on the slab but are arranged anew, and its energy is taken against the layer alone, as its own search arranged it, which needn't be the lowest way. What is added can squeeze the spectators into the rest of a small cell, which can cost more than on a wide face at this coverage. Only a metal atom that is added, bare or in a complex, may bond to spectators, and not if one of its ligands is their like. Any other bond to one counts as another species, and so as another step. Whether such a layer would form, or last at a process's temperature, isn't tested here. Each reactant and product is at its lowest found, in a cell of its own with the whole layer. But Rh(acac)(cod)* was sought by landing the free molecule, so a lower form may lie behind a barrier. A path may pass through such a form, and the values still count from the given one.", "the_layer_alone_in_rev-vdW-DF2": {"copies_by_their_bonds": {"N to 3 Rh": 9}}, "search": "The learned potential PET-MAD began 18 scans and 40 guesses with the bonds half made, tried tops in 112 further arrangements of the spectators, and refined the lowest. DFT tried 3 of its lowest paths, and a lower one may exist. Moves between sites, of the spectators too, are taken to be faster than the step.", "known_errors": ["Against 15 barriers of small molecules on Ru, Rh, Ir and NiAl, derived from measurements (three are those of functionals that match molecular beams, one of them RPBE), the mean absolute error was 0.41 eV (46% of the mean size) in rev-vdW-DF2, 0.50 (55%) in r²SCAN+rVV10, 0.35 (39%) in optB88-vdW and 0.16 (18%) in RPBE. On average rev-vdW-DF2 put the 7 from the gas 0.56 eV (77%) too low, the 5 splittings on the surface 0.29 eV (31%) too low and the 3 recombinations 0.28 eV (22%) too high. In rev-vdW-DF2, 29 differences between them of over 0.2 eV (0.87 on average) were 58% off, and 86% had the right sign. So rev-vdW-DF2 missed our pass mark (0.2 eV and 25%, with differences under 50% off and 85% right in sign). RPBE met it. Trends between faces are barely tested. No measured case had a halogen, a precursor or a large ligand, or was on Mo or a silicide.", "In all 26 whole reactions that were checked against tabulated enthalpies (of metal halides, carbonyls and RuO₄), all four methods put the way from the gaseous precursor to the film too far uphill, by a mean 1.6 to 1.9 eV a molecule (47% to 57% of the mean size). Their spread doesn't show this error, and how it's shared among the steps is unknown.", "That check is of clean faces. Among spectators only two values were checked, water's binding among O on Ru and CO's barrier to burning among O on Rh (with 0.44 of a layer, against the measured 0.5), and the mean absolute error was 0.18 eV (20% of the mean size) in rev-vdW-DF2, 0.33 (37%) in r²SCAN+rVV10, 0.18 (21%) in optB88-vdW and 0.27 (30%) in RPBE. These are too few for a pass.", "A lower arrangement may exist. A fragment that is no step's reactant has seldom had such a start.", "Of 161 random states and tops on covered faces, a search twice as long from another seed found one lower by over 0.1 eV for 29 (18%), by 1.12 eV at most, and only a higher one for 25. It found one for 1 of the 2 that had none.", "In 14 random cases with no spin in the narrower cells, VASP's r²SCAN+rVV10 gave the saddles' heights over their two ends within 0.008 eV of this program's on average (1.0% of their mean size), and 0.04 eV at worst."], "outcome": "The top is a saddle that was converged on DFT's forces, with a negative curvature along its mode. DFT relaxations from its two sides gave the structures before and after it. Those could stop at 0.05 eV/Å, so either may be a shelf and no true minimum.", "top_above_the_reactants_eV": {"covered": {"rev-vdW-DF2": 1.59, "r²SCAN+rVV10": 1.12, "optB88-vdW": 1.94, "RPBE": 3.74, "range": "2.62 eV, 125% of their mean size (0.82 eV without RPBE)"}, "clean": {"rev-vdW-DF2": 0.74, "r²SCAN+rVV10": 0.71, "optB88-vdW": 0.89, "RPBE": 1.06}}, "top_above_the_free_molecule_eV": {"covered": {"rev-vdW-DF2": 0.3, "r²SCAN+rVV10": -0.46, "optB88-vdW": 0.35, "RPBE": 4.23, "range": "4.69 eV, 351% of their mean size (0.81 eV without RPBE)", "signs": "differ"}, "clean": {"rev-vdW-DF2": -1.95, "r²SCAN+rVV10": -2.67, "optB88-vdW": -1.85, "RPBE": 1.56}}, "rise_of_the_top_from_the_clean_face_eV": {"rev-vdW-DF2": 2.25, "r²SCAN+rVV10": 2.21, "optB88-vdW": 2.2, "RPBE": 2.67, "range": "0.47 eV, 20% of their mean size (0.05 eV without RPBE)", "signs": "agree"}, "rates": {"about": "By transition-state theory, at kT/h over the highest in free energy of the top and the two sides, with no tunnelling, diffusion or count of equivalent paths. Where two fragments meet, a constant is per site, and is to be multiplied by both coverages. The adsorbate's atoms vibrate harmonically on a rigid slab, with imaginary modes and those under 50 cm⁻¹ raised to that, which understates the entropy of what is loosely bound. They leave out the layer's own vibrations and the entropy of its arrangements. The products apart have no energy here, so no rise to them is counted.", "°C": [200, 300, 400], "forward": {"rev-vdW-DF2_zero_point_change_to_the_top_eV": -0.27, "rev-vdW-DF2_prefactor_over_the_top_at_300_°C_per_s": "3.1e+10", "log10_rate_constant_per_s": {"rev-vdW-DF2": [-3.7, -1.2, 0.6], "r²SCAN+rVV10": [1.4, 3.0, 4.2], "optB88-vdW": [-7.4, -4.2, -2.0], "RPBE": [-26.6, -20.1, -15.5], "range": [28.0, 23.1, 19.7], "range_without_RPBE": [8.8, 7.2, 6.2]}}, "from_the_gas": {"about": "Of an ideal gas that is trapped at every collision, and then either leaves or takes this step, on 15 sites a nm². It assumes a free way to where the path begins, which may be a ready hole in the layer, so the real chance may be orders of magnitude lower.", "collisions_per_site_and_s_at_10_Pa": [4600.0, 4200.0, 3800.0], "log10_chance_per_collision_if_the_way_in_is_free": {"rev-vdW-DF2": [-9.2, -8.9, -8.7], "r²SCAN+rVV10": [-1.1, -2.3, -3.0], "optB88-vdW": [-9.7, -9.3, -9.0], "RPBE": [-51.0, -43.4, -38.1], "range": [49.9, 41.1, 35.1], "range_without_RPBE": [8.6, 7.0, 6.0]}}}, "in_rev-vdW-DF2": {"apart": {"Rh(acac)(cod)*": "it lies clear of the slab"}, "along_the_path": {"before": {"eV_against_the_top_on_the_structures_mesh": -0.94, "parting_C23–H24_Å": 1.11, "bonded": "Rh to 2 Rh; C to 1 Rh (×3); O to 1 Rh (×2)"}, "top": {"eV_against_the_top_on_the_structures_mesh": 0.0, "parting_C23–H24_Å": 1.57, "bonded": "Rh to 2 Rh; C to 1 Rh (×4); O to 1 Rh (×2); H to 2 Rh"}, "after": {"eV_against_the_top_on_the_structures_mesh": -0.38, "parting_C23–H24_Å": 2.28, "bonded": "Rh to 2 Rh; C to 1 Rh (×4); O to 1 Rh (×2); H to 3 Rh"}}, "at_the_top": {"bonds_to_the_slab_Å": {"Rh1–Rh(s)": [2.94, 2.99], "C6–Rh(s)": [2.22], "O7–Rh(s)": [2.18], "C8–Rh(s)": [2.16], "C10–Rh(s)": [2.17], "O15–Rh(s)": [2.13], "C23–Rh(s)": [2.39], "H24–Rh(s)": [1.67, 1.94]}, "own_bonds_Å": {"C2–C6": 1.51, "Rh1–O7": 2.1, "C6–O7": 1.37, "C6–C8": 1.44, "C8–C10": 1.47, "C10–C11": 1.52, "Rh1–O15": 2.09, "C10–O15": 1.39, "Rh1–C16": 2.11, "Rh1–C18": 2.17, "C16–C18": 1.42, "C18–C20": 1.53, "C20–C23": 1.53, "Rh1–C26": 2.14, "C23–C26": 1.49, "Rh1–C28": 2.1, "C26–C28": 1.43, "C28–C30": 1.52, "C16–C33": 1.51, "C30–C33": 1.54}, "bader_charge_e": -0.64, "bader_charges_e": {"Rh1": 0.65, "C2": 0.03, "C6": 0.51, "O7": -1.02, "C8": -0.08, "C10": 0.46, "C11": 0.03, "O15": -1.0, "C16": -0.07, "C18": -0.11, "C20": 0.04, "C23": -0.08, "C26": -0.1, "C28": -0.07, "C30": 0.06, "C33": 0.06}, "work_function_eV": {"the_layer_alone": 3.68, "with_it": 3.19}, "wavenumbers_cm-1": "829i 58 77 90 101 112 123 126 171 181 183 194 232 237 248 256 276 287 297 322 329 345 362 386 406 413 425 446 478 480 522 530 546 557 589 646 664 693 768 794 801 808 828 839 845 852 860 889 924 936 939 970 977 990 992 996 1000 1033 1046 1062 1132 1137 1160 1179 1189 1194 1212 1229 1249 1268 1281 1312 1322 1332 1335 1349 1388 1391 1398 1412 1413 1417 1425 1427 1451 1460 1658 2722 2878 2880 2887 2921 2929 2949 2950 2952 2958 2974 2981 2995 3003 3009 3012 3017 3037", "to_the_nearest_spectators_Å": ["H22–H(l) 2.18", "H14–H(l) 2.49", "H9–N(l) 2.62"], "structure_Å": "Rh1 0.00 0.00 2.46; C2 -1.88 3.74 2.79; H3 -1.57 3.58 3.83; H4 -1.18 4.47 2.33; H5 -2.89 4.17 2.77; C6 -1.81 2.42 2.06; O7 -0.51 1.98 1.98; C8 -2.99 1.59 2.03; H9 -3.88 2.07 2.46; C10 -3.10 0.13 1.92; C11 -4.01 -0.52 2.95; H12 -3.54 -0.47 3.95; H13 -4.18 -1.58 2.69; H14 -4.98 -0.01 2.99; O15 -1.90 -0.56 1.80; C16 1.15 0.78 4.05; H17 0.91 1.85 4.09; C18 2.05 0.37 3.05; H19 2.46 1.14 2.39; C20 2.87 -0.92 3.10; H21 3.03 -1.24 4.14; H22 3.87 -0.75 2.67; C23 2.18 -2.03 2.30; H24 2.34 -1.09 1.04; H25 2.65 -3.02 2.42; C26 0.70 -2.02 2.51; H27 0.13 -2.70 1.83; C28 0.00 -1.69 3.70; H29 -1.05 -2.04 3.72; C30 0.61 -1.47 5.08; H31 -0.08 -1.87 5.84; H32 1.54 -2.05 5.18; C33 0.86 0.02 5.34; H34 1.68 0.17 6.07; H35 -0.04 0.47 5.79; Rh(s) -1.36 -0.12 -0.20; Rh(s) 1.30 -0.01 -0.18; Rh(s) -2.68 2.31 0.01; Rh(s) -0.07 2.24 -0.14; Rh(s) -3.99 -0.03 -0.05; Rh(s) 2.60 -2.34 -0.03; H(l) 5.24 0.87 2.15; H(l) -6.65 -1.66 2.15; N(l) -5.46 3.70 1.16"}}, "notes": ["Rh(acac)(cod)* is bound differently on the clean face (Rh to 2 Rh; C to 1 Rh (×3); O to 1 Rh (×2)), so the two faces' values are of unlike states.", "The two faces' tops are bound in unlike ways, so their difference includes a change of path.", "In RPBE the reactant lies above the free molecule at this structure, so barriers and rates from that state mean little there."], "doubts": ["The barrier to getting through the layer from the gas has no estimate here, and may be what limits this step."], "run_times": ["a search for a fragment's layers with the learned potential PET-MAD (162 atoms): 2,649 s on 16 vCPUs (AMD EPYC).", "anneals by molecular dynamics, and relaxations with a learned potential, and not DFT (118 atoms): 111 s on one shared H100.", "relaxations with a learned potential, and not DFT (118 atoms): 1 s on one shared H100.", "rev-vdW-DF2 relaxation of a slab in our DFT code, 4 runs (118 atoms): 83 to 121 s each on 16 vCPUs (AMD EPYC).", "rev-vdW-DF2 single point on a slab in our DFT code, with a search for lower electronic states, 4 runs (118 to 153 atoms): 56 to 1,525 s each on 16 vCPUs (AMD EPYC).", "a search for a fragment's poses with the learned potential PET-MAD (135 atoms): 2,110 s on 16 vCPUs (AMD EPYC).", "a search for a step's saddles with the learned potential PET-MAD, 2 runs (135 to 153 atoms): 2,109 to 4,911 s each on 16 vCPUs (AMD EPYC, Intel Xeon).", "a search for a fragment's poses among spectators with the learned potential PET-MAD (153 atoms): 1,840 s on 16 vCPUs (AMD EPYC).", "rev-vdW-DF2 search for a saddle and its ends in our DFT code, with the learned potential PET-MAD choosing the steps (153 atoms): 3,059 s on 16 vCPUs (AMD EPYC).", "r²SCAN+rVV10 single point on a slab in our DFT code, with a search for lower electronic states, 2 runs (118 to 153 atoms): 341 to 613 s each on 16 vCPUs (AMD EPYC).", "optB88-vdW single point on a slab in our DFT code, with a search for lower electronic states, 2 runs (118 to 153 atoms): 131 to 277 s each on 16 vCPUs (AMD EPYC).", "RPBE single point on a slab in our DFT code, with a search for lower electronic states, 2 runs (118 to 153 atoms): 106 to 135 s each on 16 vCPUs (AMD EPYC).", "rev-vdW-DF2 force constants of an adsorbate by finite differences in our DFT code, 6 runs (153 atoms): 1,607 to 4,932 s each on 16 vCPUs (AMD EPYC, Intel Xeon)."]}